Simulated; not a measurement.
{"formula": "C5H8N6OS2", "space_group": "P-1", "property": "effective masses", "method": {"name": "r²SCAN+rVV10 without spin–orbit coupling or phonons, as the bare bands' conductivity masses, averaged over each edge's carriers at 300 K", "program": "The DFT code and BoltzTraP2 26.3.1"}, "notes": ["A carrier's mass is the harmonic mean over directions.", "The distance to the next band is the least at one k-point, among the states within 0.1 eV of the edge.", "A density-of-states mass gives the effective density of states at 300 K, and can lie under the conductivity mass where a band isn't parabolic.", "Values are capped at 50 mₑ. A heavier mass is only rough, and the interpolation's noise can make it far too light.", "Coordinates of k are in the reciprocal axes of the conventional cell.", "The remaining notes are on the crystal's structure and ground state.", "In a crystal of molecules, the gap in r²SCAN+rVV10 was typically 35 to 45% narrower than by G₀W₀ in our tests."], "structure": {"cell": {"a": 4.608, "b": 7.055, "c": 14.679, "alpha": 97.95, "beta": 91.83, "gamma": 98.35}, "sites": [["C", "2i", 0.0157, 0.2695, 0.1469], ["C", "2i", 0.2139, 0.8061, 0.3082], ["C", "2i", 0.2331, 0.9832, 0.1674], ["C", "2i", 0.3113, 0.8328, 0.2167], ["C", "2i", 0.4295, 0.7221, 0.5148], ["H", "2i", -0.0175, 0.1074, 0.2606], ["H", "2i", 0.0656, 0.7867, 0.9238], ["H", "2i", 0.073, 0.549, 0.4382], ["H", "2i", 0.1468, 0.6515, 0.8192], ["H", "2i", 0.2206, 0.3688, 0.145], ["H", "2i", 0.1837, 0.1196, 0.437], ["H", "2i", 0.2289, 0.161, 0.5571], ["H", "2i", 0.4818, 0.5949, 0.321], ["O", "2i", 0.0233, 0.8954, 0.3434], ["N", "2i", 0.058, 0.112, 0.1969], ["N", "2i", 0.2581, 0.6499, 0.438], ["N", "2i", 0.3105, 0.1774, 0.4945], ["N", "2i", 0.347, 0.6829, 0.3526], ["N", "2i", 0.3551, 0.9803, 0.0859], ["N", "2i", 0.4839, 0.7219, 0.1711], ["S", "2i", 0.3027, 0.6835, 0.6195], ["S", "2i", 0.4557, 0.1995, 0.926]], "relaxed_in": "r²SCAN+rVV10", "starting_structure": "a measured one from the Crystallography Open Database"}, "values": {"electron_mass_mₑ": 7.8, "electron_masses_by_direction_mₑ": {"at 3° from a": 3.3, "at 2° from [01−1]": 14, "at 25° from the normal to the ac plane": "over 50"}, "electron_density_of_states_mass_mₑ": 6.5, "effective_density_of_conduction_states_at_300_K_per_cm3": 4.2e+20, "conduction_bottom_at": "Γ", "distance_to_the_next_conduction_band_eV": 0.08, "hole_mass_mₑ": 16, "hole_masses_by_direction_mₑ": {"at 27° from [11−1]": 9.7, "at 8° from [111]": 16, "at 24° from a": 47}, "hole_density_of_states_mass_mₑ": 11, "effective_density_of_valence_states_at_300_K_per_cm3": 9.4e+20, "valence_top_at": "near k = (0.2, 0.3, 0.29)", "distance_to_the_next_valence_band_eV": 0.04}, "ground_state": {"method": "r²SCAN+rVV10", "program": "dft", "energy_above_hull_meV_per_atom": 181, "magnetic_order": "none"}, "notes_on_the_results": {"notes": ["Electrons, whose edge lies at Γ: 3.34 mₑ at 3° from a, 13.9 at 2° from [01−1] and 81 at 25° from the normal to the ac plane, with a harmonic mean of 7.83. Their density-of-states mass, with all bands and valleys, is 6.50 mₑ. At the edge's own wavevector, the next band lies 0.22 eV higher. Among the states within 0.1 eV of the edge, that vertical distance falls to about 0.08 eV.", "The remaining notes are on the crystal's structure and ground state.", "Its volume ends 6% smaller than in the measured structure from which it began. The calculation leaves out thermal and zero-point expansion."], "on_the_method": {"known_error": "We have no test on crystals of molecules or on bands as narrow as its electrons' and holes', whose masses depend strongly on the functional, and whose real carriers often hop as small polarons."}}, "run_times": {"this_property": ["r²SCAN+rVV10 single point with band energies, 5 runs (44 atoms, 24 k-points): from 7 s (bands at 1 k-point) to 29 s (bands at 320 k-points) on 16 vCPUs, summing to 1.7 min.", "BoltzTraP2, band interpolation and Boltzmann transport (44 atoms, 5 bands, 289 irreducible k-points): 2 s on 4 vCPUs (AMD EPYC).", "Together these used 28 vCPU-minutes."]}}